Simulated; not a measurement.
{"material": "Hf₅Si₃ on InAs(001)", "family": "metallic compounds on III–V and II–VI semiconductors", "design": {"semiconductor": "InAs", "face": "(001)", "contact": "Hf5Si3"}, "name": "Hf₅Si₃ on InAs(001)", "semiconductor": "InAs", "semiconductor_face": "(001)", "contact": "Hf5Si3", "contact_structure": "Mn₅Si₃ type", "contact_space_group": "P6_3/mcm", "spin": "none, so any magnetic order is left out", "terminating_element": null, "segregated_element": null, "method": "Periodic cells of alternating semiconductor and contact, each with two interfaces and its own orientation of the contact, which takes the strain. The learned potential PET-MAD chose each cell's endings and arrangement. Our DFT code then relaxed all but the semiconductor's middle in r²SCAN (PAW, 480 eV). A barrier joins r²SCAN's Fermi level to the bulk's HSE06 band edges through the electrostatic potential in that middle, with spin–orbit coupling in the valence edge. It and the interface energy are means of the cell's two interfaces. The interface energy is against the bulk semiconductor and the strained contact, whose strain energy is the learned potential's, at the chemical potentials given, which are in the middle of any range that is left free, and against the pure element for any added atoms. That with no reservoir has each cell at the potentials that favour it least, of those that the two crystals allow. A relaxation has settled once its forces are under 0.12 eV/Å and the next step promises under 0.03 eV, or once they are under 0.35 eV/Å and two steps have gained under 0.03 eV.", "check_against_measurements": {"summary": "This method failed its comparison with measurements on such contacts. Against 47 published barriers of cleanly laid contacts on III–V crystals, nearly all pure metals and two on an antimony-covered face, it was 0.30 eV off (root mean square), and 0.19 eV too low on average. The difference between two contacts on one crystal was 0.22 eV off, which is worse than the 0.17 eV of predicting none, though the difference between two semiconductors under one metal did beat that. These compounds, the ordered alloys and interface energies are unchecked. So these values are this method's, and aren't known to be a real contact's.", "properties": {}}, "notes": ["with one cell, the barrier is that of the arrangement found, and another search could give a different one", "arsenic's chemical potential is against its layers as r²SCAN relaxed them, which lie much further apart than in grey arsenic", "every interface is clean and at 0 K; the search lets the outer 3 to 4 Å of each crystal mix, which for a reactive metal can take up most or all of the contact, as that may be only 11 Å thick", "the search is short and can miss the lowest arrangement, and the barriers have no image lowering or band bending", "the k-mesh is shifted to leave out the zone's centre, so states at a band's very edge aren't sampled; a negative barrier means that the Fermi level lies in the band, and its size is rough", "VASP supplied the band edges' small steps from the k-mesh to the true extrema, and the spin–orbit shift"], "caution": "Some of these results are doubtful; see the notes after them.", "electron_barrier_eV": -0.27, "hole_barrier_eV": 0.52, "hse06_band_gap_eV": 0.25, "interface_energy_J_per_m2": 0.11, "interface_energy_with_no_reservoir_J_per_m2": 0.79, "values_are": "means over the cells", "cells_without_a_result": 0, "barrier_standard_error_eV": 0.14, "barrier_standard_error_is": "from the 0.14 eV by which such a contact's cells usually scatter", "chemical_potentials_against_the_elements_eV": {"In": -0.39, "As": -0.39, "Hf": -0.63, "Si": -1.05}, "cells": [{"contact_face": "(11-21)", "contact_strains_percent": [1.2, 0.3], "area_angstrom2": 93.3, "formula": "As46Hf49In40Si24", "electron_barrier_eV": -0.27, "hole_barrier_eV": 0.52, "interface_energy_J_per_m2": 0.11, "rough_electron_barriers_at_the_semiconductors_upper_and_lower_faces_from_the_field_in_its_middle_eV": [-0.15, -0.39], "k_mesh": [4, 4, 1], "largest_force_eV_per_angstrom": 0.082, "relaxation_settled": true, "thickest_mixed_layer_angstrom": 1.2, "contact_atoms": 73, "contact_atoms_over_3.6_angstrom_from_the_semiconductors": 43, "structure_from_the_learned_potential": {"lattice_angstrom": [[4.319, 8.638, 0.0], [-8.638, 4.319, 0.0], [1.965, -1.858, 40.101]], "species": ["Hf", "Hf", "Hf", "Hf", "Hf", "Hf", "Hf", "Si", "Si", "Si", "Hf", "Hf", "Si", "Si", "Si", "Hf", "Hf", "Hf", "Hf", "Hf", "Hf", "Hf", "As", "Hf", "As", "As", "As", "Hf", "As", "In", "In", "In", "In", "In", "As", "As", "As", "As", "As", "In", "In", "In", "In", "In", "As", "As", "As", "As", "As", "In", "In", "In", "In", "In", "As", "As", "As", "As", "As", "In", "In", "In", "In", "In", "As", "As", "As", "As", "As", "In", "In", "In", "In", "In", "As", "As", "As", "As", "As", "In", "In", "In", "In", "In", "As", "As", "As", "As", "As", "In", "In", "In", "In", "In", "As", "As", "As", "As", "As", "In", "In", "In", "In", "In", "As", "As", "As", "As", "As", "Hf", "As", "Hf", "Hf", "Hf", "Hf", "Hf", "Hf", "Hf", "Si", "Si", "Si", "Hf", "Hf", "Si", "Si", "Si", "Hf", "Hf", "Hf", "Hf", "Hf", "Hf", "Hf", "Hf", "Si", "Si", "Si", "Hf", "Hf", "Si", "Si", "Si", "Hf", "Hf", "Hf", "Hf", "Hf", "Hf", "Hf", "Hf", "Si", "Si", "Si", "Hf", "Hf", "Si", "Si", "Si", "Hf"], "cartesian_positions_angstrom": [[-2.33, 9.865, -17.622], [2.049, 7.655, -17.603], [-1.275, 6.551, -17.607], [-3.382, 2.305, -17.566], [-4.547, 7.294, -17.593], [-0.152, 1.587, -17.538], [1.285, 4.427, -16.781], [-4.86, 9.826, -16.452], [-1.349, 3.869, -16.378], [-6.453, 5.949, -16.043], [-3.746, 12.325, -16.031], [-3.782, 5.142, -16.025], [-5.41, 2.931, -15.919], [-2.655, 7.765, -15.672], [2.414, 9.356, -15.549], [-0.17, 8.749, -15.443], [2.445, 6.656, -14.457], [-1.071, 5.792, -14.432], [-2.989, 10.09, -14.366], [-2.979, 2.984, -14.351], [-5.114, 7.573, -14.344], [0.097, 2.184, -14.303], [1.147, 4.507, -13.979], [-5.94, 4.411, -13.619], [-4.248, 12.537, -13.343], [-3.533, 5.452, -13.268], [-0.599, 10.229, -13.111], [1.792, 9.04, -12.776], [-4.642, 9.384, -12.461], [-6.942, 6.671, -11.661], [-1.31, 2.829, -11.634], [-1.555, 6.528, -11.481], [1.737, 6.334, -11.404], [-2.519, 10.576, -11.178], [-6.445, 4.346, -10.199], [2.152, 8.812, -10.118], [-2.079, 4.502, -9.816], [2.001, 4.245, -9.805], [-2.161, 8.46, -9.765], [0.013, -0.004, -8.552], [-4.366, 4.299, -8.496], [0.074, 8.694, -8.386], [-4.399, 8.59, -8.347], [-0.052, 4.305, -8.183], [0.002, 10.84, -6.892], [-4.344, 6.413, -6.888], [-4.319, 10.823, -6.939], [0.0, 2.059, -6.867], [0.024, 6.542, -6.84], [2.16, 6.478, -5.344], [-2.16, 2.16, -5.344], [-2.16, 6.478, -5.344], [-2.16, 10.797, -5.344], [-6.478, 6.478, -5.344], [2.16, 8.638, -3.818], [-2.16, 4.319, -3.818], [-2.16, 8.638, -3.818], [-6.478, 4.319, -3.818], [2.16, 4.319, -3.818], [-4.319, 8.638, -2.29], [0.0, 0.0, -2.29], [0.0, 4.319, -2.29], [0.0, 8.638, -2.29], [-4.319, 4.319, -2.29], [-4.319, 10.797, -0.764], [0.0, 2.16, -0.764], [0.0, 6.478, -0.764], [-4.319, 2.16, -0.764], [-4.319, 6.478, -0.764], [-2.16, 6.478, 0.764], [-2.16, 10.797, 0.764], [-6.478, 6.478, 0.764], [2.16, 6.478, 0.764], [-2.16, 2.16, 0.764], [-2.16, 8.638, 2.29], [-6.478, 4.319, 2.29], [2.16, 4.319, 2.29], [2.16, 8.638, 2.29], [-2.16, 4.319, 2.29], [0.0, 4.319, 3.818], [0.0, 8.638, 3.818], [-4.319, 4.319, 3.818], [-4.319, 8.638, 3.818], [4.319, 8.638, 3.818], [0.0, 6.478, 5.344], [-4.319, 2.16, 5.344], [-4.319, 6.478, 5.344], [-4.319, 10.797, 5.344], [0.0, 2.16, 5.344], [-6.483, 6.407, 6.876], [2.148, 6.499, 6.841], [-2.161, 2.069, 6.857], [-2.164, 6.544, 6.867], [-2.139, 10.844, 6.876], [-2.311, 4.289, 8.264], [-6.423, 8.63, 8.327], [-2.062, 8.709, 8.419], [2.256, 8.579, 8.494], [-6.519, 4.31, 8.525], [-0.054, 4.336, 9.592], [-4.257, 9.383, 9.769], [0.105, 8.836, 10.041], [-4.319, 4.316, 10.044], [-4.318, 12.579, 10.225], [-0.959, 6.333, 11.048], [-4.429, 7.265, 11.544], [-6.772, 6.699, 11.754], [-1.442, 3.001, 11.843], [-2.022, 10.184, 11.944], [-3.93, 2.412, 12.361], [1.943, 6.676, 12.491], [-2.768, 5.492, 12.753], [-6.771, 4.175, 12.791], [-4.414, 9.819, 12.921], [0.555, 4.516, 12.92], [2.954, 9.043, 12.986], [-0.373, 7.961, 13.027], [-5.398, 6.878, 14.142], [0.604, 1.81, 14.268], [-2.819, 7.807, 14.3], [-4.512, 4.158, 14.403], [-1.822, 3.286, 14.587], [-1.777, 10.504, 14.641], [0.902, 9.631, 14.678], [-4.188, 11.823, 14.896], [-0.717, 5.793, 14.956], [1.817, 6.804, 15.344], [-6.494, 4.665, 16.177], [-3.218, 5.738, 16.204], [-1.141, 1.057, 16.197], [-0.991, 8.312, 16.22], [-4.254, 9.067, 16.16], [1.007, 3.627, 16.159], [-3.948, 2.528, 16.97], [-2.215, 10.558, 17.338], [-1.515, 3.59, 17.322], [1.323, 8.318, 17.696], [-4.64, 11.874, 17.727], [-0.367, 6.101, 17.735], [2.32, 5.315, 17.84], [-2.77, 7.472, 18.208], [-7.861, 5.776, 18.209], [-5.405, 6.894, 18.504], [-0.714, 9.01, 19.341], [-1.769, 1.436, 19.348], [-3.958, 9.745, 19.337], [0.367, 3.982, 19.339], [-2.877, 4.724, 19.348], [-6.143, 3.66, 19.348], [1.818, 6.83, 20.164], [-0.816, 6.257, 20.478], [-4.369, 12.268, 20.496], [-5.904, 8.407, 20.823], [-3.226, 7.613, 20.934], [-7.577, 6.168, 20.956], [-4.905, 5.37, 21.013], [-1.369, 3.184, 21.359], [-2.093, 10.158, 21.354], [-3.975, 2.6, 21.716]]}, "structure_relaxed_in_r2scan": {"lattice_angstrom": [[4.319, 8.638, 0.0], [-8.638, 4.319, 0.0], [1.957, -1.843, 40.114]], "species": ["Hf", "Hf", "Hf", "Hf", "Hf", "Hf", "Hf", "Si", "Si", "Si", "Hf", "Hf", "Si", "Si", "Si", "Hf", "Hf", "Hf", "Hf", "Hf", "Hf", "Hf", "As", "Hf", "As", "As", "As", "Hf", "As", "In", "In", "In", "In", "In", "As", "As", "As", "As", "As", "In", "In", "In", "In", "In", "As", "As", "As", "As", "As", "In", "In", "In", "In", "In", "As", "As", "As", "As", "As", "In", "In", "In", "In", "In", "As", "As", "As", "As", "As", "In", "In", "In", "In", "In", "As", "As", "As", "As", "As", "In", "In", "In", "In", "In", "As", "As", "As", "As", "As", "In", "In", "In", "In", "In", "As", "As", "As", "As", "As", "In", "In", "In", "In", "In", "As", "As", "As", "As", "As", "Hf", "As", "Hf", "Hf", "Hf", "Hf", "Hf", "Hf", "Hf", "Si", "Si", "Si", "Hf", "Hf", "Si", "Si", "Si", "Hf", "Hf", "Hf", "Hf", "Hf", "Hf", "Hf", "Hf", "Si", "Si", "Si", "Hf", "Hf", "Si", "Si", "Si", "Hf", "Hf", "Hf", "Hf", "Hf", "Hf", "Hf", "Hf", "Si", "Si", "Si", "Hf", "Hf", "Si", "Si", "Si", "Hf"], "cartesian_positions_angstrom": [[-2.311, 9.859, -17.628], [2.035, 7.667, -17.618], [-1.26, 6.546, -17.6], [-3.365, 2.31, -17.562], [-4.53, 7.291, -17.591], [-0.152, 1.581, -17.535], [1.285, 4.433, -16.778], [-4.845, 9.795, -16.436], [-1.329, 3.836, -16.35], [-6.443, 5.931, -16.059], [-3.754, 12.318, -16.028], [-3.763, 5.16, -15.998], [-5.415, 2.946, -15.949], [-2.645, 7.774, -15.664], [2.419, 9.354, -15.56], [-0.176, 8.789, -15.406], [2.411, 6.684, -14.48], [-1.049, 5.81, -14.413], [-2.991, 10.107, -14.32], [-2.985, 2.966, -14.338], [-5.096, 7.606, -14.373], [0.126, 2.185, -14.317], [1.163, 4.51, -13.985], [-5.935, 4.381, -13.62], [-4.264, 12.546, -13.33], [-3.538, 5.451, -13.257], [-0.606, 10.272, -13.1], [1.795, 9.001, -12.782], [-4.608, 9.328, -12.43], [-6.962, 6.695, -11.684], [-1.332, 2.852, -11.719], [-1.509, 6.534, -11.478], [1.774, 6.335, -11.423], [-2.507, 10.583, -11.155], [-6.451, 4.366, -10.19], [2.139, 8.854, -10.094], [-2.083, 4.482, -9.838], [2.01, 4.25, -9.803], [-2.168, 8.452, -9.748], [0.004, -0.002, -8.567], [-4.354, 4.301, -8.512], [0.074, 8.692, -8.388], [-4.402, 8.589, -8.34], [-0.06, 4.298, -8.212], [-0.001, 10.843, -6.883], [-4.342, 6.409, -6.875], [-4.321, 10.83, -6.925], [-0.003, 2.06, -6.858], [0.019, 6.533, -6.834], [2.16, 6.478, -5.344], [-2.16, 2.16, -5.344], [-2.16, 6.478, -5.344], [-2.16, 10.797, -5.344], [-6.478, 6.478, -5.344], [2.16, 8.638, -3.818], [-2.16, 4.319, -3.818], [-2.16, 8.638, -3.818], [-6.478, 4.319, -3.818], [2.16, 4.319, -3.818], [-4.319, 8.638, -2.29], [0.0, 0.0, -2.29], [0.0, 4.319, -2.29], [0.0, 8.638, -2.29], [-4.319, 4.319, -2.29], [-4.319, 10.797, -0.764], [0.0, 2.16, -0.764], [0.0, 6.478, -0.764], [-4.319, 2.16, -0.764], [-4.319, 6.478, -0.764], [-2.16, 6.478, 0.764], [-2.16, 10.797, 0.764], [-6.478, 6.478, 0.764], [2.16, 6.478, 0.764], [-2.16, 2.16, 0.764], [-2.16, 8.638, 2.29], [-6.478, 4.319, 2.29], [2.16, 4.319, 2.29], [2.16, 8.638, 2.29], [-2.16, 4.319, 2.29], [0.0, 4.319, 3.818], [0.0, 8.638, 3.818], [-4.319, 4.319, 3.818], [-4.319, 8.638, 3.818], [4.319, 8.638, 3.818], [0.0, 6.478, 5.344], [-4.319, 2.16, 5.344], [-4.319, 6.478, 5.344], [-4.319, 10.797, 5.344], [0.0, 2.16, 5.344], [-6.482, 6.4, 6.886], [2.141, 6.492, 6.853], [-2.158, 2.057, 6.864], [-2.164, 6.536, 6.878], [-2.136, 10.826, 6.894], [-2.294, 4.275, 8.263], [-6.417, 8.619, 8.319], [-2.083, 8.685, 8.432], [2.26, 8.572, 8.495], [-6.524, 4.303, 8.532], [-0.041, 4.31, 9.612], [-4.284, 9.453, 9.755], [0.117, 8.842, 10.048], [-4.322, 4.364, 10.046], [-4.323, 12.484, 10.248], [-0.961, 6.326, 11.031], [-4.42, 7.318, 11.558], [-6.75, 6.715, 11.728], [-1.455, 3.03, 11.875], [-2.034, 10.229, 11.927], [-3.948, 2.424, 12.368], [1.925, 6.7, 12.483], [-2.79, 5.505, 12.736], [-6.744, 4.219, 12.792], [-4.422, 9.865, 12.912], [0.558, 4.491, 12.927], [2.978, 9.04, 12.997], [-0.386, 7.967, 13.014], [-5.38, 6.846, 14.134], [0.61, 1.793, 14.293], [-2.805, 7.81, 14.292], [-4.504, 4.166, 14.427], [-1.828, 3.292, 14.596], [-1.755, 10.499, 14.626], [0.909, 9.622, 14.674], [-4.183, 11.828, 14.91], [-0.719, 5.809, 14.955], [1.827, 6.771, 15.324], [-6.474, 4.655, 16.211], [-3.209, 5.738, 16.213], [-1.141, 1.055, 16.2], [-0.986, 8.309, 16.212], [-4.269, 9.074, 16.144], [1.024, 3.627, 16.168], [-3.954, 2.538, 16.946], [-2.215, 10.554, 17.346], [-1.517, 3.586, 17.346], [1.326, 8.325, 17.702], [-4.641, 11.876, 17.74], [-0.359, 6.103, 17.741], [2.326, 5.316, 17.826], [-2.769, 7.485, 18.213], [-7.864, 5.792, 18.214], [-5.404, 6.899, 18.52], [-0.719, 9.014, 19.345], [-1.787, 1.465, 19.35], [-3.965, 9.746, 19.349], [0.375, 3.996, 19.351], [-2.867, 4.73, 19.375], [-6.14, 3.642, 19.369], [1.818, 6.826, 20.159], [-0.81, 6.269, 20.483], [-4.383, 12.28, 20.506], [-5.905, 8.41, 20.855], [-3.229, 7.615, 20.941], [-7.576, 6.174, 20.961], [-4.905, 5.366, 21.022], [-1.361, 3.188, 21.382], [-2.089, 10.158, 21.365], [-3.968, 2.603, 21.722]]}}], "notes_on_the_results": {"notes": ["in cell 1 the two interfaces together are rich in the semiconductor's anions, as the search could choose among a face's endings and add atoms; a real contact with fewer to draw on could have another barrier", "at electron barriers under 0.11 eV the Fermi level is inside r²SCAN's own conduction band, whose electrons may hold the barrier up", "the search could add or remove atoms at the chemical potentials given, as if from a reservoir, and the interface energy includes what that gained; had the two crystals been their only source, with pure elements left over, the same cells would give 0.79 J/m², or less if those elements reacted in turn"]}, "run_times": ["structure search with the learned potential PET-MAD (159 atoms): 1,052 s on 16 vCPUs (AMD EPYC).", "r²SCAN relaxation in our DFT code (159 atoms): 275 s on 16 vCPUs (AMD EPYC).", "r²SCAN single point in our DFT code (159 atoms): 1,020 s on 60 vCPUs (AMD EPYC)."]}